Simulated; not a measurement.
{"formula": "SrGaF6", "space_group": "R-3m", "property": "optical response and colour of a metal", "method": {"name": "r²SCAN", "program": "dft", "known_error": "In our tests on 21 metals, its reflectance near 633 nm missed the measured one by 4 percentage points in the median, but by 19 to 28 in copper, TiN and AuAl₂, and in an earlier test by 38 in VN."}, "notes": ["The spectrum is that of independent particles, without local fields or spin–orbit coupling. The free electrons' damping isn't calculated, but taken as 0.1 eV. The transitions between bands are smeared by 0.1 eV, and their lifetimes, which would smooth peaks and dips, are left out.", "A reflectance is a flat surface's at normal incidence, and the colour is that of its mirror reflection in daylight. They and ε are means over polarisations. The film is free-standing and has that mean ε, and the sunlight is AM1.5G. The sphere is far smaller than the wavelength, and a value for a range is a mean over photon energy.", "These are the figures of the magnetic order that is given, and can change much with that order. The plasma energy and colour can be far off if the moments are false.", "The lowest plasmon is taken as the first energy at which ε₁ rises through zero with an ε₂ under 2, or under 5 if that zero is sharp. The strongest peak of energy loss can lie far higher.", "The remaining notes are on the crystal's structure and ground state.", "r²SCAN can give a metal moments that are too large, or that the real one lacks, and can choose the wrong order."], "caution": "The crystal's structure or ground state is in some doubt; see the notes after the results.", "structure": {"cell": {"a": 7.032, "c": 7.082}, "sites": [["Sr", "3a", 0, 0, 0], ["Ga", "3b", 0, 0, 0.5], ["F", "18h", 0.1216, 0.8784, 0.6639]], "relaxed_in": "r²SCAN", "starting_structure": "a calculated one from the Alexandria database"}, "values": {"unscreened_plasma_energy_of_free_electrons_eV": 1.14, "least_unscreened_plasma_energy_over_polarisations_eV": 0.32, "polarisation_of_plasmon_and_onset": "across c", "lowest_plasmon_eV": 1.93, "interband_onset_eV": null, "width_of_clear_window_above_plasmon_eV": 7.66, "reflectance_percent": {"450 nm": 2, "550 nm": 2, "633 nm": 14, "650 nm": 18}, "permittivity_at_633_nm": {"ε1": 0.75, "ε2": 0.22}, "interband_ε2": {"0.5 eV": 6.5, "0.75 eV": 3.9, "1 eV": 2.5, "1.25 eV": 1.3, "1.5 eV": 0.86, "2 eV": 0.16, "3 eV": 0.09, "5 eV": 0.01}, "colour_CIELAB": {"L*": 21, "a*": 30, "b*": 14, "C*": 33}, "sunlight_absorbed_by_an_opaque_piece_percent": 81, "daylight_through_a_10_nm_film_percent": 99, "width_of_hyperbolic_range_eV": 0.12, "absorption_of_a_small_sphere_in_water_um2_per_um3": {"400 to 700 nm": 1.8, "700 to 1350 nm": 19}, "mean_interband_ε2_from_800_to_2500_nm": 2.6}, "ground_state": {"method": "r²SCAN", "program": "dft", "energy_above_hull_meV_per_atom": 108, "magnetic_order": "ferromagnetic", "kind_of_order_is_decided_in_this_method": false}, "notes_on_the_results": {"notes": ["The free electrons' plasma energy is 1.14 eV (1.4 across c and 0.3 along c). The plasmon is given for light polarised across c, where the crystal conducts best. With the transitions between bands, the lowest plasmon lies at 1.93 eV, where that polarisation's ε₁ rises through zero and ε₂, with the free electrons' part, is 0.37. By axis, the lowest plasmons are: 1.93 eV across c and none under 8 eV along c.", "For light polarised across c, the ε₂ of the transitions between bands is already over 1 at 0.3 eV, the lowest energy that is looked at, so no onset is given. But it falls under 1 higher up. Counting only energies below 5 eV, it stays there longest from 1.63 eV, and that stretch ends at 9.60 eV. It stays under 1 from the plasmon up to 9.60 eV, which is a clear window of 7.66 eV.", "At 633 nm, by axis, ε is 0.07 + 0.31i across c and 2.1 + 0.02i along c. Depending on the polarisation, it reflects 20% across c and 3% along c, a contrast of 16 points by the unrounded values.", "Between 0.5 and 5 eV, a small sphere of it in water absorbs with its most prominent peak at 1.20 eV, where its cross-section for each volume is 29 μm² per μm³ and ε is −2.2 + 2.2i for the polarisation that absorbs most. The sphere's plasmon needs ε₁ near −3.5 and a small ε₂.", "From 0.46 eV to 0.58 eV the crystal is hyperbolic: ε₁ is negative for one polarisation and positive for another, and in both larger in size than ε₂. The loss matters least at 0.52 eV, where ε is −10 + 9.6i across c and 2.0 + 1.4i along c. Its lower end is set by the negative ε₁, and just beyond it ε is −13 + 13i across c. Its upper end is set by the negative ε₁, and just beyond it ε is −7.6 + 7.7i across c.", "The remaining notes are on the crystal's structure and ground state.", "The magnetic order is undecided, since the lowest states are too close to rank with confidence.", "The crystal's carriers and moments are those of holes in its anions' p bands. A functional without exact exchange spreads such holes too far, and so can a hybrid on the same symmetric structure. A real crystal would probably trap them, on single anions or in bonds between two, and not be a magnetic metal."]}, "run_times": {"this_property": ["r²SCAN single point with independent-particle optics (8 atoms, 1,024 k-points, 71 bands, k·p interpolation between the k-points, spin-polarised): 28 s on 16 vCPUs (AMD EPYC)."]}}